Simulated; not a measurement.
{"formula": "ZnInGaO4", "space_group": "R3m", "property": "point defect", "of": {"defect": "Nb on Ga's site"}, "method": {"name": "DD-RSH-CAM supercell at one k-point, with the atoms relaxed from where r²SCAN left them after a search in PBEsol, and corrected for its size, with r²SCAN's changes of energy in a larger supercell of 175 atoms", "program": "VASP 6.6.1, with our DFT code for the band gap and the permittivities, and pydefect 0.10.1 for the correction", "known_error": "Only four levels of V to Ni in semiconductors were checked, which were 0.5 eV from measured ones on average and up to 1.2; those tests had no larger supercell, no relaxation in the hybrid and no 4d or 5d guest. This method failed a later check on impurities of many sorts, though it would have passed without the cases in Ge. It missed 6 of 24 measured levels, and we allowed at most a fifth. With each missed one put at a band edge, it was off by 19% of the gap on average, and a guess of mid-gap by 28%. That leaves out 82 more, which it hadn't settled or hadn't been run for. Of the 17 in hosts other than Ge it missed 3, and was off by 14%, against that guess's 25%."}, "notes": ["Charges from +2 to 0 were calculated, in a supercell of 63 atoms whose images lie 9.9 Å apart. There, at one mean-value k-point, away from Γ, VASP relaxed eleven defect structures with PBEsol, and then, with r²SCAN, the best at each charge that the defect held. A relaxation stops, often at its first step in the second functional, once it is predicted to gain under 4 meV more in the first or 8 meV in the second, and that gain is counted. One that runs out of steps may have up to 50 meV left. The size correction (after Kumagai and Oba) uses a static permittivity of 9.4 to 13.0 by axis.", "Where Nb has a partly filled d or f shell, its levels are less sure, since its starting structures and spins come from semilocal functionals, and a hybrid too can misplace such a shell.", "Each charge's spin was chosen at a k-point that splits degenerate levels, and in PBEsol unless another came close there, so a higher one may be the true one. Only the nearest neighbours are listed, so longer bonds may be left out.", "In our tests on nine oxides of Zn, Cd or main-group metals, DD-RSH-CAM's gap was always wider than the measured one, by 0.7 eV on average. So this gap may be too wide, and levels may lie nearer one edge or both than is given.", "The remaining notes are on the crystal's structure and ground state.", "The gap of an oxide of Zn, Cd, In or tetravalent Sn in r²SCAN is often half the real one."], "caution": "Some of these results are doubtful; see the notes after them.", "structure": {"cell": {"a": 3.311, "c": 25.764}, "sites": [["Zn", "3a", 0, 0, 0], ["In", "3a", 0, 0, 0.2157], ["Ga", "3a", 0, 0, 0.4316], ["O", "3a", 0, 0, 0.0977], ["O", "3a", 0, 0, 0.3553], ["O", "3a", 0, 0, 0.5074], ["O", "3a", 0, 0, 0.9235]], "relaxed_in": "r²SCAN", "starting_structure": "a calculated one from the Materials Project"}, "values": {"host_band_gap_eV": 4.47, "stable_charges": [2, 1, 0], "further_charges_may_be_stable": true, "transition_levels": [{"charges": "+2/+1", "above_valence_band_eV": 3.8, "below_conduction_band_eV": 0.67}, {"charges": "+1/0", "above_valence_band_eV": null, "below_conduction_band_eV": null}], "capture_of_a_carrier": {"charge_before": 1, "captures": "hole", "zero_phonon_line_eV": 3.8, "relaxation_energy_eV": 1.05, "mean_phonon_energy_meV": 82, "huang_rhys_factor": 12.7, "classical_barrier_to_nonradiative_capture_eV": 1.8, "emission_peak_if_radiative_eV": 2.75, "emission_width_at_300_K_eV": 0.72}}, "ground_state": {"method": "r²SCAN", "program": "our DFT code", "energy_above_hull_meV_per_atom": 22, "magnetic_order": "none"}, "notes_on_the_results": {"notes": ["VASP then relaxed the perfect cell and two of the defect's structures in DD-RSH-CAM, on the same lattice. The perfect cell's atoms moved by up to 0.02 Å, which gained 0.05 eV, and the defect's structures were given the same moves beforehand. The valence-band top is the perfect cell's highest level, moved by r²SCAN's step from its k-point to the true top. The gap of 4.47 eV is DD-RSH-CAM's by our DFT code on r²SCAN's structure, plus the 0.05 eV by which relaxing widened it at the cell's k-point. DD-RSH-CAM's share of exact exchange falls from 100% at short range to 24% at long range, which is the inverse of the crystal's electronic permittivity, and is half way between at 0.3 Å.", "With r²SCAN, VASP also relaxed the states that are stable or nearly so in a larger supercell, of 175 atoms whose images lie 12.8 Å apart, and corrected them likewise. That changed their energies by 0.00 eV at +2 and −0.03 eV at +1. DD-RSH-CAM wasn't run in that cell, and its energies at those charges are given the same changes.", "As the Fermi level rises through the gap, the defect's charge goes from +2 to +1, then 0. (+2/+1) lies 3.80 eV above the valence-band top and 0.67 eV below the conduction-band bottom. (+1/0) isn't settled: at a charge of 0, a further electron may well be held like the one before it, but this method can't show by how much. It isn't known whether the defect can turn negative.", "Counting from the valence-band top, the study from r²SCAN's energies, in HSE06's gap of 3.0 eV, has (+2/+1) at 2.62 eV; (+1/0) not settled. That puts (+2/+1) 0.39 eV below HSE06's conduction-band bottom. That study's energy at a charge of +1 isn't plain r²SCAN's, whose self-interaction tends to spread a carrier. The trapped electron's energy is taken from its orbital, as calculated in the same structure without that carrier.", "At a charge of +2, it has 5 O at 1.89 to 1.98 Å, where Ga had 5 O at 1.91 to 1.96 Å. At a charge of +1, with one unpaired electron and 88% of the atoms' spin on one Nb, it has 5 O at 1.89 to 2.07 Å, where Ga had 5 O at 1.91 to 1.96 Å.", "The defect's own relaxation in DD-RSH-CAM gained 0.08 eV at +2 and 0.01 eV at +1. With self-interaction taken out, the study in r²SCAN traps an electron 0.39 eV from the conduction-band bottom, at a charge of +1. Methods can differ by half an eV or more on such a carrier, even on one structure.", "At a charge of +1 the defect can capture a hole from the valence-band top, which frees 3.80 eV. The atoms then move, by 1.5 amu^½ Å in mass-weighted distance, and give 1.05 eV to phonons, so the emission peaks at 2.75 eV. Of that relaxation, 0.36 eV is the correction for the cell's size, mostly for the ions' polarisation beyond it. The motion and its forces are only those within the cell. By the forces that set off that motion, the phonons' mean energy is 82 meV, and so the Huang–Rhys factor is 13. That makes the band 0.69 eV wide at half its height in the cold, and 0.72 eV at 300 K. The two states' parabolas cross 1.8 eV up, which is the classical barrier to capture without light. Any error in DD-RSH-CAM's gap passes into these energies. Stiff modes rule the phonons' mean energy, so the Huang–Rhys factor is a lower bound. This isn't the light of a transition within Nb's own d or f shells, which wasn't calculated. This hybrid's light wasn't checked against measurement.", "The functionals r²SCAN and DD-RSH-CAM agree that this defect can turn positive (a donor level), and that it is stable at a charge of +2, +1 and 0. A level counts here however deep it is, and needn't dope the crystal. Further charges may be stable in each. The defect has no settled list of charges in HSE06. The one level that can be compared is (+2/+1): r²SCAN and DD-RSH-CAM put it 87% and 85% of the way up their gaps, and differ by 2% of the gap. Levels that aren't settled in r²SCAN, HSE06 or DD-RSH-CAM are left out of this comparison, and the functionals may differ more on those. These results aren't independent: each hybrid starts from r²SCAN's structures and spins and tries no other charge, and r²SCAN takes HSE06's band edges.", "Across a series of dopants on Ga's site in this crystal, r²SCAN and HSE06 agree on the trend of the levels that both give as values. Among 9 dopants, 36 pairs of those levels have the same charges and lie at least 5% of the gap apart in some functional, and both put 36 of these pairs in the same order. That leaves out any level that one of them doesn't settle, on which they may agree less. On whether a dopant can turn positive, negative, both or neither anywhere in the gap, they agree for 14 of the 14 whose stable charges both give. DD-RSH-CAM has too few of those levels to be compared."]}, "run_times": {"this_property": ["Our DFT code, r²SCAN DFPT permittivity and Born charges with their ground state (7 atoms, 256 k-points, further k-points of its own for the field's response): 12 s on 16 vCPUs (AMD EPYC).", "Our DFT code, RPA@r²SCAN dielectric matrix at one q-point with its ground state (7 atoms, 16 k-points, 732 empty bands, 150 eV screening cutoff): 9 s on 4 vCPUs (AMD EPYC).", "Our DFT code, DD-RSH-CAM single point (7 atoms, 121 k-points): 15 s on 16 vCPUs (AMD EPYC).", "Our DFT code, DD-RSH-CAM's screened stand-in single point with band energies (7 atoms, 121 k-points, bands at 3 k-points): 36 s on 16 vCPUs (AMD EPYC).", "Our DFT code, r²SCAN single point (7 atoms, 121 k-points): 4 s on 4 vCPUs (AMD EPYC).", "Our DFT code, HSE06 single point with band energies (7 atoms, 121 k-points, bands at 3 k-points): 31 s on 16 vCPUs (AMD EPYC).", "Our DFT code, r²SCAN single point with band energies (7 atoms, 432 k-points, bands at 4 k-points): 5 s on 4 vCPUs (AMD EPYC).", "Our DFT code, r²SCAN DFPT Γ-point phonons, permittivity and Born charges with their ground state (7 atoms, 256 k-points, further k-points of its own for the field's response): 15 s on 16 vCPUs (AMD EPYC).", "pydefect, finite-size charge corrections, 15 runs: 2 to 3 s each on 4 vCPUs (Intel Xeon), summing to 31 s.", "Its runs, timed or not, include those on the perfect crystal, and the semilocal search for the defect's structures."]}}